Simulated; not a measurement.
{"formula": "K2CeGe2O6", "space_group": "C2/m", "property": "Bader charges", "method": {"name": "r²SCAN+U (U = 1 eV on Ce), with Bader's analysis of the density", "program": "our DFT code", "known_error": "In our tests on over 100 crystals, our DFT code's and VASP's mean charges of an element differed by 0.01 e in the median, and by about 0.3 e at most, in perchlorates, where our DFT code's match a calculation with all the electrons."}, "notes": ["A Bader charge is not an oxidation state: in a salt it's usually smaller, and in an alloy it also counts how the atoms share the space.", "Our own script averages the atoms' charges, and gives any maximum of the density on a bond between two like atoms of a non-metal or metalloid to those atoms.", "The remaining notes are on the crystal's structure and ground state.", "In our tests on UO₂, CeO₂ and CeF₃, the gap in r²SCAN+U was about 1 to 3 eV too narrow (against the measured gaps in Chen and Kaltsoyannis, J. Phys. Chem. C 126, 11426, 2022; Lukens et al., Chemical Science, 2023; and Itoh et al., Journal of Luminescence, 2009)."], "values": {"mean_charges_e": {"K": 0.86, "Ce": 2.48, "Ge": 1.81, "O": -1.3}, "mean_basin_volumes_Å3": {"K": 19.5, "Ce": 15.9, "Ge": 11.6, "O": 17.2}}, "structure": {"cell": {"a": 10.193, "b": 5.999, "c": 7.026, "beta": 122.43}, "sites": [["K", "4i", 0.2078, 0, 0.686], ["Ce", "2a", 0, 0, 0], ["Ge", "4i", 0.458, 0, 0.3034], ["O", "4i", 0.2541, 0, 0.1278], ["O", "8j", 0.0365, 0.2595, 0.2556]], "relaxed_in": "r²SCAN+U (U = 1 eV on Ce)", "starting_structure": "a calculated one from the Alexandria database"}, "ground_state": {"method": "r²SCAN+U", "program": "our DFT code", "energy_above_hull_meV_per_atom": 25, "magnetic_order": "none"}, "run_times": {"this_property": ["Our DFT code, r²SCAN+U single point with Bader charges (11 atoms, 216 k-points): 33 s on 4 vCPUs (Intel Xeon)."]}}